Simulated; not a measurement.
{"formula": "Yb2Mn12P7", "space_group": "P-6", "property": "magnetic ground state among collinear orders", "method": {"name": "r²SCAN", "program": "dft", "known_error": "On metals of V to Ni other than oxides and halides in our tests, it told rightly whether a magnet has a net moment or is an antiferromagnet in 82 of 96, made strong magnets' net moments 14% too large on average, and gave moments to 13 of 22 that have no magnetic order. Its competing phases and elements may have used any of our builds. Put on one zero, their energies agreed within 0.13 meV per atom in nine of ten, but about one magnetic run in fifty ended in another state."}, "notes": ["The moments are spins alone, and a site's is that within a sphere whose radius is about 0.4 of its atom's shortest bond.", "A label such as Yb1 counts that element's sites, in the structure's order.", "The values with spin–orbit coupling rest on a further run, with no atom moved and the spins started along c. All the others leave it out.", "r²SCAN binds trivalent Yb too weakly, by about 0.6 eV for each Yb atom beyond its usual error, and divalent YbCl₂ by 0.4, in our tests against measurement. It also puts Yb's filled 4f levels too high, which narrows the gap of a compound of divalent Yb or closes it.", "Plain r²SCAN's moments in the antiferromagnetic metals that we tested were about right where the measured ones are large, but 1 to 2 μB too high where those are about 2 μB or less. Plain r²SCAN also gives moments, small or large, to many metals that have no magnetic order.", "r²SCAN's large moments on Mn made several metals' volumes over 5% too large in our tests."], "caution": "Some of these results are doubtful; see the notes after them.", "values": {"magnetic_order": "antiferromagnetic", "kind_of_order_is_decided_in_this_method": true, "net_moment_μB_per_formula_unit": 0.0, "site_moments_μB": {"Yb1": [0.09, -0.09], "Yb2": [0.04, -0.04], "Mn1": [3.11, -3.11], "Mn2": [2.87, -2.87], "Mn3": [2.99, -2.99, 2.94, -2.94], "Mn4": [3.73, -3.73, 3.69, -3.69], "P1": [0.05, -0.05]}, "with_spin_orbit": {"sizes_of_spin_moments_μB": {"Mn": {"from": 2.85, "to": 3.73}}}, "without_it_on_the_same_k_points": {"sizes_of_spin_moments_μB": {"Mn": {"from": 2.86, "to": 3.73}}}, "list_of_orders": [{"order": "the ground state's order (spins opposed in all of the Mn1–Mn2 pairs at 2.67 Å, none of the Mn2–Mn3 pairs at 2.67 Å, 1/3 of the Mn1–Mn3 pairs at 2.69 Å and all of the Mn3–Mn4 pairs at 2.80 Å)", "energy_meV_per_magnetic_atom": -133}, {"order": "spins opposed in all of the Mn1–Mn2 pairs at 2.67 Å, none of the Mn2–Mn3 pairs at 2.67 Å, all of the Mn1–Mn3 pairs at 2.69 Å and all of the Mn3–Mn4 pairs at 2.80 Å", "energy_meV_per_magnetic_atom": -116}, {"order": "spins opposed in none of the Mn1–Mn2 pairs at 2.67 Å, none of the Mn2–Mn3 pairs at 2.67 Å, none of the Mn1–Mn3 pairs at 2.69 Å and all of the Mn3–Mn4 pairs at 2.80 Å", "energy_meV_per_magnetic_atom": -69}, {"order": "parallel spins", "energy_meV_per_magnetic_atom": 0}]}, "structure": {"cell": {"a": 9.651, "c": 3.676}, "sites": [["Yb", "1a", 0, 0, 0], ["Yb", "1d", "1/3", "2/3", 0.5], ["Mn", "3j", 0.0979, 0.3828, 0], ["Mn", "3j", 0.3921, 0.218, 0], ["Mn", "3k", 0.0516, 0.7657, 0.5], ["Mn", "3k", 0.5363, 0.1049, 0.5], ["P", "1e", "2/3", "1/3", 0], ["P", "3j", 0.0844, 0.6219, 0], ["P", "3k", 0.2481, 0.0448, 0.5]], "relaxed_in": "r²SCAN", "starting_structure": "a calculated one from the Materials Project"}, "ground_state": {"method": "r²SCAN", "program": "dft", "energy_above_hull_meV_per_atom": 0}, "notes_on_the_results": {"notes": ["By their coarse meshes of k-points, the list's energies can be several meV off.", "Spins are parallel out to 2.67 Å, and opposed in all of the Mn1–Mn2 pairs at 2.69 Å and in 1/3 of the Mn1–Mn3 pairs at 2.69 Å.", "This is the lowest state found from 97 collinear starts. The list's distances and energies, per Mn, are from rougher runs with fewer k-points, on one structure close to the final one. With the two compared states relaxed and with the full k-points, this state lies 73 meV per Mn below parallel spins. The list leaves out further states, from −58 up.", "By our own fit to the orders' energies, the couplings compete. So a non-collinear order, which this search leaves out, is likely to be lower.", "In its magnetic order, a distortion strains the crystal by up to 0.3% and shifts atoms by up to 0.03 Å, which is averaged out in the structure that is given.", "Spin–orbit coupling takes the ground state's density of states at the Fermi level from 0.54 to 0.67 per eV per atom."]}}